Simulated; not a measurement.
{"material": "amorphous Ge₂₄Sb₁₅Se₄₀Te₂₁", "nominal_atomic_percent": {"Ge": 24.0, "Sb": 15.0, "Se": 40.0, "Te": 21.0}, "how_its_cells_were_made": "A learned potential (a NEP) cooled 6 melts of about 99 atoms (starting temperature 1200 K) at 0.7 K/ps, under 0.3 GPa, and another, PET-MAD, annealed them. VASP, in r²SCAN+rVV10 without spin, then relaxed each glass's atoms and volume at 0 K. The melts were cooled under a load, which was chosen to bring six trial glasses near their measured densities. So fast a quench leaves more disorder than a real glass has, and the composition may really crystallise or unmix.", "cell": "Number 3 of 6. One cell's values scatter about the glass's.", "atoms_in_the_cell": {"Ge": 24, "Sb": 14, "Se": 40, "Te": 21}, "structure": {"method": "A learned potential's quench, last relaxed in r²SCAN+rVV10 by our DFT code.", "cubic_cell_side_angstrom": 14.73, "positions_angstrom": {"Ge": [[11.1, 5.54, 2.86], [4.18, 10.8, 2.63], [1.63, 13.37, 3.42], [14.11, 2.36, 4.45], [14.14, 4.02, 6.33], [8.19, 11.78, 12.07], [4.48, 0.04, 5.19], [5.41, 12.64, 13.98], [10.83, 2.1, 12.59], [12.35, 3.54, 9.67], [0.64, 7.01, 5.66], [3.75, 8.17, 6.81], [9.44, 2.03, 5.59], [7.82, 9.63, 2.56], [5.15, 3.79, 0.92], [9.63, 8.97, 10.2], [6.44, 1.22, 7.56], [8.09, 3.56, 3.27], [12.85, 2.31, 0.89], [10.6, 6.13, 9.8], [0.85, 12.77, 6.81], [3.11, 5.18, 13.67], [4.69, 6.42, 8.22], [0.22, 13.55, 10.04]], "Sb": [[10.94, 10.09, 5.24], [13.96, 13.25, 0.08], [10.94, 0.66, 1.89], [11.54, 12.67, 8.22], [0.5, 11.0, 12.14], [3.18, 4.2, 8.19], [7.23, 9.29, 6.61], [3.42, 0.44, 0.77], [8.17, 6.7, 0.98], [7.78, 0.43, 13.07], [1.73, 5.97, 10.13], [14.69, 7.27, 13.79], [11.81, 9.84, 1.09], [3.84, 14.32, 9.24]], "Se": [[11.28, 8.1, 8.73], [8.67, 2.81, 12.03], [8.54, 13.85, 10.94], [5.38, 1.69, 9.66], [13.28, 12.65, 11.44], [2.58, 7.47, 13.92], [12.54, 13.38, 2.22], [14.42, 3.23, 8.57], [4.92, 10.15, 7.39], [5.51, 4.96, 13.6], [6.1, 4.86, 2.83], [5.82, 1.57, 1.15], [9.65, 3.86, 1.52], [6.33, 10.89, 3.88], [5.0, 13.14, 1.57], [7.78, 12.38, 14.34], [3.23, 12.06, 4.6], [8.45, 7.5, 3.47], [14.61, 9.4, 0.44], [12.01, 3.72, 13.89], [5.09, 14.49, 12.59], [2.77, 3.92, 0.98], [1.91, 4.05, 12.01], [7.01, 8.98, 0.45], [1.52, 11.55, 9.71], [8.66, 6.9, 10.95], [10.48, 4.23, 8.39], [5.97, 13.7, 7.08], [14.44, 13.44, 4.73], [9.7, 11.02, 2.6], [12.37, 5.37, 11.2], [12.12, 1.43, 10.7], [2.4, 0.9, 3.15], [7.95, 1.26, 3.87], [8.85, 1.27, 7.75], [9.14, 4.38, 5.25], [13.81, 14.26, 8.01], [1.43, 12.39, 1.27], [4.47, 10.65, 13.23], [1.78, 4.81, 5.91]], "Te": [[10.16, 12.73, 5.73], [1.47, 7.94, 3.38], [5.27, 2.79, 5.89], [4.21, 7.22, 10.64], [10.79, 14.54, 13.85], [0.08, 1.16, 14.37], [11.84, 1.1, 5.1], [2.35, 0.49, 6.95], [10.4, 10.38, 12.24], [13.15, 9.78, 3.53], [13.04, 10.55, 7.3], [7.07, 6.52, 7.18], [4.02, 7.4, 4.3], [12.9, 6.34, 6.05], [13.63, 4.25, 2.5], [6.07, 10.61, 11.06], [1.71, 0.7, 10.93], [8.32, 10.76, 8.87], [14.05, 8.6, 11.36], [11.09, 7.11, 0.47], [1.33, 8.62, 7.55]]}}, "density": {"method": "The volume that VASP's r²SCAN+rVV10 gave after the learned potential's quench.", "known_error": "It was about 4% under the measured density in 32 chalcogenide glasses and films.", "g_per_cm3": 4.83}, "thermal_conductivity": {"method": "Calculated by the harmonic theory of Allen and Feldman, in r²SCAN+rVV10 without spin, by our plane-wave PAW DFT code. That relaxed the cell's atoms again at its volume, to 0.003 eV/Å, and found its force constants by perturbation theory, at 300 eV and Γ. They were interpolated to 4×4×4 wavevectors, with the long-ranged forces of the Born charges. A mode's diffusivity sums its couplings to the others by the heat flux, and we gave that sum's delta function a Gaussian's standard deviation of 0.35 meV, which is four spacings of the lower half of the modes. The modes have Bose–Einstein statistics, and the structure is frozen at every temperature. Anharmonicity, the long free paths of sound waves, any electrons' heat and a film's interfaces are left out.", "known_error": "It usually reads low, and it failed its check on changes. For about 35 chalcogenide glasses and films at room temperature, it gave a median of about 0.75 of the measured value, and 0.6 to 1.15 for eight in ten. Most bulk selenides read about 0.7, as did Ge₂Sb₂Te₅, the best-measured film, while one laboratory's films and two Te-rich glasses mostly read high. It followed the changes among bulk Ge–Ga–Se glasses, but among like tellurides it did worse than assuming none. Other temperatures are unchecked, and many such glasses soften or crystallise below 600 K.", "at_300_k_w_per_m_k": 0.132, "along_x_y_and_z_at_300_k_w_per_m_k": [0.134, 0.125, 0.138], "by_temperature_w_per_m_k": {"100 K": 0.123, "150 K": 0.128, "200 K": 0.131, "250 K": 0.132, "300 K": 0.132, "400 K": 0.133, "500 K": 0.133, "600 K": 0.134}}, "dielectric_response": {"method": "Perturbation theory in r²SCAN+rVV10 by our DFT code, on one shifted k-point, with the ions' part from the harmonic modes at Γ. One soft mode can dominate that part in a cell.", "known_error": "These weren't checked against measurements, and defect levels in a quenched cell's gap can inflate them. In 99 chalcogenide cells the electronic constant was a median 6% above that of a method in VASP, and the static one 9%. In this cell, the program warned that the k-points may be too few for this response.", "electronic_dielectric_constant": 9.19, "static_dielectric_constant": 17.5, "mean_born_charges_e": {"Ge": 2.2, "Sb": 2.6, "Se": -1.67, "Te": -1.06}}, "run_times": ["r²SCAN+rVV10 relaxation, perturbation theory with a field and Allen–Feldman sums in our DFT code (99 atoms): 1,236 s on 16 vCPUs (AMD EPYC)."]}